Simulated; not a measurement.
{"series": "F at the O vacancy of amorphous SiO₂ in a stack of amorphous HfO₂ on amorphous SiO₂, by its depth at interface 1, amorphous HfO₂ under amorphous SiO₂", "what_changes": "its depth, and with it the local bonds and strain, which differ from site to site", "about": "These values are gathered from the members' own records, and the series may have further members that aren't given here. A pair of members is compared in the methods that have both. The methods disagree on it if two put it in opposite orders, each by more than any stated margin, and it's otherwise too close to tell if one is within that margin. Signs are counted likewise. A percentage is null where the mean size is within the margin. Agreement between methods doesn't show that they're right.", "quantities": [{"quantity": "the binding energy against the free atoms or radicals, in eV, with the Fermi level at mid-gap in amorphous HfO₂", "methods_and_checks": ["Plane-wave PAW DFT, with waves that fade out about a cutoff of 510 eV and end at 561, the one k-point (¼, ¼, ¼) and 0.01 eV of Gaussian smearing. The meta-GGA r²SCAN and the screened hybrid HSE06 each relaxed all the atoms, at a fixed lattice. The learned potential PET-MAD proposed the forms. Each defect is in its lowest held charge, and a group such as OH is whole unless a note says otherwise. A layer's band edges are calculated apart, in the same functional on a k-mesh, and lined up by the potential at its inner atoms. They are the bulk material's, and lack a thin layer's confinement, though a monolayer's are those of the lone sheet. A crystal's have r²SCAN's shift from spin–orbit coupling, which nothing else has, and a glass's lie in the tails of its bands. Against 10 measured activation energies of H₂'s reaction with dangling bonds and of the H's loss, with zero-point terms, HSE06 was 0.35 eV off on average (16% of their size). That missed our marks, but beat predicting no change between like cases. The others' mean misses were: HISS 0.36 eV (17%), r²SCAN 0.39 eV (18%). At the Si and Ge of a channel, its barriers counted from H₂ in the gas were on average 0.33 eV too low (21%), and its energies to free an H atom 0.48 eV too high (18%). Some of the measured barriers count from H₂ dissolved in the oxide, which could move that first error by 0.1 eV (6%) either way. Those are all in Si, SiGe, SiC or SiO₂, and no other material's, passivant's or step's energy was checked. r²SCAN's anharmonic X–H stretches were on average 2.6% from 12 measured ones, some of them on free surfaces. That failed our check, as it did no better between like cases than predicting no change. Against 10 measured levels of dangling bonds at Si and SiC under SiO₂, HSE06 was 0.58 eV off on average (28% of the gap). That failed our check, as it did no better between like cases than predicting no change. On Si its +1/0 levels were on average 0.31 eV too low (28%), and its 0/−1 levels 0.13 eV too high (12%). On SiC those of a C adatom over a second-layer C, which may not be the measured centre, were 2.01 eV too high (62%). Against 46 measured levels of main-group defects in bulk crystals, placed in the middle of such stacks' channels, HSE06 gave a value for 43, and was 0.13 eV off on average (7% of the gap). That missed our marks, but beat predicting no change between like cases. Against 24 measured levels of transition metals placed likewise, HSE06 was 0.18 eV off on average (13% of the gap). That passed our check. Against 9 measured levels in insulators, which are less surely assigned, HSE06 gave a value for 7, and was 0.54 eV off on average (8% of the insulator's calculated gap), mostly too low. That missed our marks, but beat predicting no change between like cases. Against 36 measured valence offsets at insulators, HSE06 was 0.73 eV off on average (36% of their size), mostly too low. That missed our marks, but beat predicting no change between like cases. HSE06's isotropic hyperfine couplings were a median of 22% from 9 measured ones. That missed our marks, but beat predicting no change between like cases. For amorphous HfO₂ on amorphous SiO₂, the HSE06 barrier for holes from amorphous HfO₂ into amorphous SiO₂, as a mean over its interfaces, is 0.37 eV (36%) under the median of 2 laboratories' measurements."], "members": [{"member": "at a depth of -0.3 Å (O71, which was bonded to one Hf and one Si)", "note": "At mid-gap HSE06 has the charge +2 when bare, and +1 with the passivant. ", "HSE06": 5.66, "HISS": 5.74, "r²SCAN": 6.21}, {"member": "at a depth of 0.8 Å (O83, which was bonded to two Si and one Hf)", "note": "At mid-gap HSE06 has the charge 0 when bare, and +1 with the passivant. Bare: In r²SCAN charge +2 lies 1.98 eV lower, by its relaxation alone, once the defect has moved to a site nearby, which isn't counted here. ", "HSE06": 4.91, "HISS": 5.24, "r²SCAN": 5.05}, {"member": "at a depth of 1.5 Å (O44, which was bonded to one Hf and one Si)", "note": "At mid-gap HSE06 has the charge +2 when bare, and +1 with the passivant. ", "HSE06": 5.62, "HISS": 5.67, "r²SCAN": 6.15}, {"member": "at a depth of 5.5 Å (O168, which was bonded to two Si)", "note": "At mid-gap HSE06 has the charge 0 when bare, and +1 with the passivant.", "HSE06": 4.26, "HISS": 4.65, "r²SCAN": 4.31}], "agreement": {"margin": 0.05, "all methods": {"on_each_member's_sign": {"agree": 4, "disagree": 0}, "on_each_pair's_order": {"agree": 5, "disagree": 0, "too_close_to_tell": 1}}, "HISS against HSE06": {"on_each_member's_sign": {"agree": 4, "disagree": 0}, "on_each_pair's_order": {"agree": 5, "disagree": 0, "too_close_to_tell": 1}, "mean_difference": 0.213, "mean_absolute_difference_as_percent_of_the_mean_size": 4.2, "mean_absolute_difference_in_changes_between_members_as_percent_of_their_mean_size": 25.9}, "r²SCAN against HSE06": {"on_each_member's_sign": {"agree": 4, "disagree": 0}, "on_each_pair's_order": {"agree": 5, "disagree": 0, "too_close_to_tell": 1}, "mean_difference": 0.317, "mean_absolute_difference_as_percent_of_the_mean_size": 6.2, "mean_absolute_difference_in_changes_between_members_as_percent_of_their_mean_size": 38.5}}}, {"quantity": "the energy that passivation takes up, in eV, with atoms exchanged with their elements and the Fermi level at mid-gap in amorphous HfO₂", "methods_and_checks": ["Plane-wave PAW DFT, with waves that fade out about a cutoff of 510 eV and end at 561, the one k-point (¼, ¼, ¼) and 0.01 eV of Gaussian smearing. The meta-GGA r²SCAN and the screened hybrid HSE06 each relaxed all the atoms, at a fixed lattice. The learned potential PET-MAD proposed the forms. Each defect is in its lowest held charge, and a group such as OH is whole unless a note says otherwise. A layer's band edges are calculated apart, in the same functional on a k-mesh, and lined up by the potential at its inner atoms. They are the bulk material's, and lack a thin layer's confinement, though a monolayer's are those of the lone sheet. A crystal's have r²SCAN's shift from spin–orbit coupling, which nothing else has, and a glass's lie in the tails of its bands. Against 10 measured activation energies of H₂'s reaction with dangling bonds and of the H's loss, with zero-point terms, HSE06 was 0.35 eV off on average (16% of their size). That missed our marks, but beat predicting no change between like cases. The others' mean misses were: HISS 0.36 eV (17%), r²SCAN 0.39 eV (18%). At the Si and Ge of a channel, its barriers counted from H₂ in the gas were on average 0.33 eV too low (21%), and its energies to free an H atom 0.48 eV too high (18%). Some of the measured barriers count from H₂ dissolved in the oxide, which could move that first error by 0.1 eV (6%) either way. Those are all in Si, SiGe, SiC or SiO₂, and no other material's, passivant's or step's energy was checked. r²SCAN's anharmonic X–H stretches were on average 2.6% from 12 measured ones, some of them on free surfaces. That failed our check, as it did no better between like cases than predicting no change. Against 10 measured levels of dangling bonds at Si and SiC under SiO₂, HSE06 was 0.58 eV off on average (28% of the gap). That failed our check, as it did no better between like cases than predicting no change. On Si its +1/0 levels were on average 0.31 eV too low (28%), and its 0/−1 levels 0.13 eV too high (12%). On SiC those of a C adatom over a second-layer C, which may not be the measured centre, were 2.01 eV too high (62%). Against 46 measured levels of main-group defects in bulk crystals, placed in the middle of such stacks' channels, HSE06 gave a value for 43, and was 0.13 eV off on average (7% of the gap). That missed our marks, but beat predicting no change between like cases. Against 24 measured levels of transition metals placed likewise, HSE06 was 0.18 eV off on average (13% of the gap). That passed our check. Against 9 measured levels in insulators, which are less surely assigned, HSE06 gave a value for 7, and was 0.54 eV off on average (8% of the insulator's calculated gap), mostly too low. That missed our marks, but beat predicting no change between like cases. Against 36 measured valence offsets at insulators, HSE06 was 0.73 eV off on average (36% of their size), mostly too low. That missed our marks, but beat predicting no change between like cases. HSE06's isotropic hyperfine couplings were a median of 22% from 9 measured ones. That missed our marks, but beat predicting no change between like cases. For amorphous HfO₂ on amorphous SiO₂, the HSE06 barrier for holes from amorphous HfO₂ into amorphous SiO₂, as a mean over its interfaces, is 0.37 eV (36%) under the median of 2 laboratories' measurements."], "members": [{"member": "at a depth of -0.3 Å (O71, which was bonded to one Hf and one Si)", "note": "At mid-gap HSE06 has the charge +2 when bare, and +1 with the passivant. ", "HSE06": -4.88, "HISS": -5.09, "r²SCAN": -5.35}, {"member": "at a depth of 0.8 Å (O83, which was bonded to two Si and one Hf)", "note": "At mid-gap HSE06 has the charge 0 when bare, and +1 with the passivant. Bare: In r²SCAN charge +2 lies 1.98 eV lower, by its relaxation alone, once the defect has moved to a site nearby, which isn't counted here. ", "HSE06": -4.13, "HISS": -4.59, "r²SCAN": -4.19}, {"member": "at a depth of 1.5 Å (O44, which was bonded to one Hf and one Si)", "note": "At mid-gap HSE06 has the charge +2 when bare, and +1 with the passivant. ", "HSE06": -4.85, "HISS": -5.03, "r²SCAN": -5.29}, {"member": "at a depth of 5.5 Å (O168, which was bonded to two Si)", "note": "At mid-gap HSE06 has the charge 0 when bare, and +1 with the passivant.", "HSE06": -3.49, "HISS": -4.0, "r²SCAN": -3.45}], "agreement": {"margin": 0.05, "all methods": {"on_each_member's_sign": {"agree": 4, "disagree": 0}, "on_each_pair's_order": {"agree": 5, "disagree": 0, "too_close_to_tell": 1}}, "HISS against HSE06": {"on_each_member's_sign": {"agree": 4, "disagree": 0}, "on_each_pair's_order": {"agree": 5, "disagree": 0, "too_close_to_tell": 1}, "mean_difference": -0.34, "mean_absolute_difference_as_percent_of_the_mean_size": 7.8, "mean_absolute_difference_in_changes_between_members_as_percent_of_their_mean_size": 25.4}, "r²SCAN against HSE06": {"on_each_member's_sign": {"agree": 4, "disagree": 0}, "on_each_pair's_order": {"agree": 5, "disagree": 0, "too_close_to_tell": 1}, "mean_difference": -0.233, "mean_absolute_difference_as_percent_of_the_mean_size": 5.8, "mean_absolute_difference_in_changes_between_members_as_percent_of_their_mean_size": 39.1}}}, {"quantity": "the level +1/0 with the passivant, in eV over the valence edge of amorphous HfO₂"}, {"quantity": "the level +1/−1 with the passivant, in eV over the valence edge of amorphous HfO₂"}, {"quantity": "the level 0/−1 with the passivant, in eV over the valence edge of amorphous HfO₂"}]}